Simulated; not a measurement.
{"formula": "LiMgIrO4", "space_group": "Imma", "property": "relaxed structure and formation energy", "method": {"name": "r²SCAN", "program": "dft", "known_error": "On oxides and halides in our tests, it missed measured formation enthalpies by 0.07 eV per atom and volumes by 1% on average. Its competing phases and elements may have used any of our builds. Put on one zero, their energies agreed within 0.13 meV per atom in nine of ten, but about one magnetic run in fifty ended in another state."}, "notes": ["A learned potential took the relaxation's first steps, and DFT finished it. No distortion of lower symmetry was looked for, except any that an order of spins or orbitals brings, so the crystal may be unstable against one.", "The values with spin–orbit coupling rest on a further run, with no atom moved and the spins started along c. All the others leave it out.", "The hull is built from a list of measured and predicted phases of these elements, in the same method. Most of those were relaxed by a learned potential and then loosely by DFT, which in a few left the potential's cell as it was.", "In our tests the cohesive energies of 22 transition metals missed by 0.4 eV per atom on average, and a compound carries its elements' errors in proportion.", "A label such as O1 counts that element's sites, in the structure's order.", "The formation energy is relative to bcc Li, hcp Mg, fcc Ir and O₂ molecules.", "Our list of phases has no other structure of this formula, so none was compared.", "Its gap is called direct or indirect in the zone of the magnetic cell, which is twice as large as the crystal's primitive cell and folds its bands.", "With spin–orbit coupling a gap in r²SCAN is usually too narrow, so it needn't be nearer the real one than the gap without.", "The magnetic orders were compared without spin–orbit coupling, which is strong on Ir, and can change which is lowest.", "r²SCAN can choose the wrong magnetic order, or give one to a crystal that really has none."], "caution": "Some of these results are doubtful; see the notes after them.", "values": {"formation_energy_eV_per_atom": -1.753, "energy_above_hull_meV_per_atom": 22, "cohesive_energy_eV_per_atom": 4.86, "band_gap_eV": 0.72, "gap_is_direct": false, "least_direct_gap_eV": 0.89, "density_g_per_cm3": 6.22, "volume_Å3_per_atom": 10.97, "magnetic_order": "antiferromagnetic", "kind_of_order_is_decided_in_this_method": true, "net_moment_μB_per_formula_unit": 0.0, "formation_energy_with_spin_orbit_eV_per_atom": -1.76, "band_gap_with_spin_orbit_eV": 0.5, "dimensions_of_bonding": 3, "is_polar": false, "nearest_neighbours_Å": {"Ir–O": 1.91, "Li–O": 2.0, "Mg–O": 2.07}, "neighbours": {"Li": "4 O (2 at 2.00 and 2 at 2.05 Å) [LiO₄ tetrahedron]", "Mg": "6 O (4 at 2.07 and 2 at 2.08 Å) [MgO₆ octahedron, angles 81 to 99°]", "Ir": "6 O (2 at 1.91 and 4 at 2.02 Å) [IrO₆ octahedron, angles 80 to 100°]", "O1": "1 Ir at 1.91 Å, 1 Li at 2.00 Å and 2 Mg at 2.07 Å", "O2": "2 Ir at 2.02 Å, 1 Li at 2.05 Å and 1 Mg at 2.08 Å"}, "shortest_distances_of_other_pairs_Å": {"Mg–Ir": 2.99, "Mg–Mg": 3.0, "Ir–Ir": 3.08, "Li–Ir": 3.38, "Li–Li": 3.53, "Li–Mg": 3.55}, "lowest_mixture_of_other_formulas": [{"formula": "MgIr2O6", "space_group": "P4_2/mnm", "share_of_atoms": 0.429, "formation_energy_eV_per_atom": -1.348, "structure_is_by_analogy": true}, {"formula": "Li3IrO4", "space_group": "C2/m", "share_of_atoms": 0.381, "formation_energy_eV_per_atom": -1.658, "structure_is_from": "OQMD"}, {"formula": "MgO", "space_group": "Fm-3m", "share_of_atoms": 0.191, "formation_energy_eV_per_atom": -2.973, "structure_is_from": "the Materials Project"}], "energy_above_that_mixture_meV_per_atom": 22}, "structure": {"cell": {"a": 5.998, "b": 6.164, "c": 8.308}, "sites": [["Li", "4e", 0, 0.25, 0.6379], ["Mg", "4c", 0.25, 0.25, 0.25], ["Ir", "4a", 0, 0, 0], ["O", "8h", 0, 0.0207, 0.2288], ["O", "8i", 0.217, 0.25, 1.0004]], "relaxed_in": "r²SCAN", "before_relaxation": {"source": "a calculated one, made by putting other elements into a structure from the Materials Project or the Crystallography Open Database and relaxing it with the learned potential PET-OMat", "space_group": "Imma", "cell": {"a": 6.035, "b": 6.208, "c": 8.452}, "sites": [["Li", "4e", 0, 0.25, 0.6438], ["Mg", "4c", 0.25, 0.25, 0.25], ["Ir", "4a", 0, 0, 0], ["O", "8h", 0, 0.0204, 0.229], ["O", "8i", 0.2164, 0.25, 0.9988]]}}, "notes_on_the_results": {"notes": ["Through its 4 O, Li shares corners with 6 Mg and 6 Ir. Through its 6 O, Mg shares edges with 2 Mg and 4 Ir, and corners with 6 Li. Through its 6 O, Ir shares edges with 4 Mg and 2 Ir, and corners with 6 Li.", "The relaxed crystal is itself among the listed phases, one from Alexandria.", "Without a U, the gap in r²SCAN of a compound with moments on an open d shell can be several times too narrow.", "By the formula's charges, its Ir has four 5d electrons, and in an octahedron spin–orbit coupling usually leaves such an ion with no moment (J = 0). So the real crystal may well have no moments on Ir, and no order of them. In our tests K₂OsBr₆ and Ba₂YIrO₆ kept their moments even with the coupling, though both are really non-magnetic (Warzanowski et al., doi:10.1103/PhysRevB.108.125120, 2023; and Hammerath et al., arXiv:1707.06027, 2017)."]}, "run_times": {"relaxation_and_ground_state": ["The learned potential PET-MAD, first guess at the structure, which DFT may not use (14 atoms): 14 s on 4 vCPUs (Intel Xeon).", "r²SCAN single point, 5 runs (14 atoms): from 8 s (5×5×5 k-mesh, light settings) to 15 s (5×5×5 k-mesh, spin-polarised, light settings) on 4 vCPUs (AMD EPYC), summing to 54 s.", "r²SCAN single point, 9 runs (spin-polarised): from 7 s to 14 s (both of those: 28 atoms, 64 k-points, light settings) on 16 vCPUs (AMD EPYC), summing to 85 s.", "r²SCAN relaxation (14 atoms, 5×5×5 k-mesh, spin-polarised, 7 steps): 12 s on 16 vCPUs (AMD EPYC).", "r²SCAN single point with band energies, 4 runs (28 atoms, spin-polarised): from 12 s (36 k-points, bands at 13 k-points) to 28 s (144 k-points, bands at 108 k-points) on 16 vCPUs (AMD EPYC), summing to 77 s.", "r²SCAN+SOC single point with band energies, 2 runs (28 atoms, 36 k-points): 23 s (bands at 13 k-points) and 33 s (with a search for the band edges over many further k-points) on 16 vCPUs (AMD EPYC).", "Together these used 66 vCPU-minutes."]}}